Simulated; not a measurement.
{"formula": "LiAm2Br6", "space_group": "C2/m", "property": "magnetic ground state among collinear orders", "method": {"name": "r²SCAN+rVV10", "program": "dft", "known_error": "On compounds of Ce, Yb and the actinides in our tests, it told rightly whether a magnet has a net moment or is an antiferromagnet in 29 of 41, and gave moments to 30 of 43 that have no magnetic order."}, "notes": ["The moments are spins alone, and a site's is that within a sphere whose radius is about 0.4 of its atom's shortest bond.", "A label such as Br1 counts that element's sites, in the structure's order.", "The values with spin–orbit coupling rest on a further run, with no atom moved and the spins started along c. All the others leave it out.", "The polarisation is averaged over about 0.1 eV.", "Nearly all the compounds of Am from which the hull is built are copies of like elements' compounds, so a missing competing phase is likelier than usual.", "A partly filled 5f shell has several states in r²SCAN, and a calculation can end in one that is up to 0.1 eV per atom above the lowest, with another gap and another ranking of the magnetic orders. In our tests, r²SCAN's volumes for metals with moments on americium ran from 4 to 15% too large. In our tests against measurement, r²SCAN bound trivalent americium too weakly, by about 0.8 eV for each Am atom, and tetravalent by 0.4. So it can make americium divalent where it really isn't.", "The moments on americium are the spins alone, without the orbital moment. In trivalent americium, the usual kind, the orbital moment cancels the spin, so americium may really have no moment.", "Without a U, r²SCAN+rVV10 can turn an insulating oxide or halide with moments into a metal.", "r²SCAN+rVV10 can give a metal moments that are too large, or that the real one lacks, and can choose the wrong order."], "caution": "Some of these results are doubtful; see the notes after them.", "structure": {"cell": {"a": 14.321, "b": 4.259, "c": 9.537, "beta": 100.16}, "sites": [["Li", "2a", 0, 0, 0], ["Am", "4i", 0.3312, 0, 0.6958], ["Br", "4i", 0.0295, 0, 0.299], ["Br", "4i", 0.3154, 0, 0.3724], ["Br", "4i", 0.3703, 0, 0.9955]], "relaxed_in": "r²SCAN+rVV10", "starting_structure": "a guess, made by putting other elements into a known structure and scaling its cell"}, "values": {"magnetic_order": "ferromagnetic", "kind_of_order_is_decided_in_this_method": false, "net_moment_μB_per_formula_unit": 13.0, "magnetisation_T": 0.53, "site_moments_μB": {"Am": 6.18, "Br1": -0.03, "Br2": -0.03}, "spin_polarisation_at_fermi_level_percent": 100, "whole_band_gap_of_the_insulating_spin_eV": 4.37, "with_spin_orbit": {"sizes_of_spin_moments_μB": {"Am": 6.0}, "net_spin_moment_μB_per_formula_unit": 12.7}, "without_it_on_the_same_k_points": {"sizes_of_spin_moments_μB": {"Am": 6.18}, "net_spin_moment_μB_per_formula_unit": 13.0}, "list_of_orders": [{"order": "parallel spins", "energy_meV_per_magnetic_atom": 0}, {"order": "spins opposed in none of the Am–Am pairs at 4.26 Å, none at 4.56 Å, all at 6.61 Å and all at 6.87 Å", "energy_meV_per_magnetic_atom": 0.5}, {"order": "spins opposed in none of the Am–Am pairs at 4.26 Å, none at 4.56 Å, none at 6.61 Å and all at 6.87 Å", "energy_meV_per_magnetic_atom": 1.1}, {"order": "spins opposed in none of the Am–Am pairs at 4.26 Å, none at 4.56 Å, all at 6.61 Å and none at 6.87 Å", "energy_meV_per_magnetic_atom": 1.3}, {"order": "spins opposed in all of the Am–Am pairs at 4.26 Å, half at 4.56 Å, all at 6.61 Å and all at 6.87 Å", "energy_meV_per_magnetic_atom": 17.8}]}, "ground_state": {"method": "r²SCAN+rVV10", "program": "dft", "energy_above_hull_meV_per_atom": 51}, "notes_on_the_results": {"notes": ["By their coarse meshes of k-points, the list's energies can be several meV off.", "The magnetic order is undecided, since the lowest states are too close to rank with confidence. One of them has opposed spins and no net moment, and the values are for another.", "This is the lowest state found from 18 collinear starts. The list's distances and energies, per Am, are from rougher runs with fewer k-points, on the structure relaxed from parallel spins. With the full k-points, and relaxed only where that promised a gain, the best other state lies 0.6 meV per Am higher. The list leaves out further states, from +5.4 up.", "It is a half-metal, with its gap in the minority spin. DFT can miss strong correlation in the 5f bands of americium, so the real states at the Fermi level may be quite different."]}}